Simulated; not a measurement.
{"material": "amorphous SiO₂/largely crystalline HfO₂ with an oxide layer of 75% Ta and 25% Lu", "family": "dipole layers between amorphous silica and largely crystalline hafnia", "design": {"dopant": "Lu", "codopant": "Ta", "share": 75}, "added_cations_1e14_per_cm2": {"Lu": 1.81, "Ta": 5.44}, "method": "Learned potentials made this structure. NEP89 quenched the two films, and PET-MAD relaxed them, and then, with every mass set to 25 u, melted the middle of the stack at 5000 K, held it at 3200 K for 4.5 ps, cooled it to 1400 K in 9 ps and then to 100 K, and relaxed it. r²SCAN at 500 eV (PAW, Γ point, dipole correction) then relaxed it for up to 12 steps, towards 0.12 eV/Å. Atoms tagged 0 stayed where the potentials put them, and those tagged 2 moved as one body. The undoped stacks' and crystalline oxides' values were calculated beforehand in the DFT code, with the same PAW files. A threshold shift is the vacuum step of a blank, which is the same stack with a layer of HfO₂, less this stack's.", "check_against_measurements": "This method missed its check: for six elements, differences between mean shifts were 0.32 V off, where 0.25 was allowed and predicting no change gives 0.44. That supports a large change's direction, and not its size. The other quantities are unchecked. No measured shift was compared for Lu.", "limits": "There is no silicon channel, gate metal or fixed charge, and the layer was put at the interface by hand. The potentials have no explicit long-range electrostatics. PET-MAD's energies favour large dipoles more than r²SCAN's do, so it probably exaggerates differences between layers. The slab's free faces can set its gap. The melt's height is fixed by an assumed volume for each oxide, which the added thickness mostly repeats.", "note": "This is one small glass. Its step scatters from glass to glass by 0.6 to 1.2 V, depending on the layer, so only the mean of many is a prediction. A state's shares are as the DFT code divides it among the atoms, and another division would give other shares.", "zero_of_the_shifts": "The blank only adds HfO₂ to HfO₂, which should shift nothing, yet its vacuum step lies 0.26 ± 0.05 V from that of the stack with no layer, for an unknown cause. So the zero of these shifts is unsure by about that much, and those from the blank were mostly more negative than the measured ones.", "threshold_shift_of_all_cells_V": {"mean": 0.035, "standard_error": 0.078, "cells": 127, "mean_from_the_stack_with_no_layer": 0.296}, "r2SCAN": {"vacuum_step_hafnia_less_silica_eV": -0.822, "slab_gap_eV": 3.829, "highest_filled_state_shares": {"O": 0.96, "Si": 0.0, "Hf": 0.04, "Ta": 0.0, "Lu": 0.0}, "lowest_empty_state_shares": {"O": 0.34, "Si": 0.02, "Hf": 0.02, "Ta": 0.62, "Lu": 0.0}, "threshold_shift_V": -0.566, "largest_force_left_eV_per_angstrom": 0.115, "dopants": {"Lu": {"effective_coordination_number": 4.85, "oxygen_bond_angstrom": 2.199, "share_of_its_oxygens_on_Si": 0.17, "share_of_its_oxygens_on_Hf": 0.67}, "Ta": {"effective_coordination_number": 4.7, "oxygen_bond_angstrom": 1.917, "share_of_its_oxygens_on_Si": 0.31, "share_of_its_oxygens_on_Hf": 0.5}}, "Si_O_Si_bridges": 44, "oxygens_on_one_Si": 8, "O_O_bonds": 0}, "structure_from_the_learned_potentials": {"cell_angstrom": [10.5, 10.5, 30.0], "elements": "O O O Si O O Si Si O O O O O O Si O O Si Si O O O Si O O Si Si Si Si O O O Si Si O O O O O O O O O Si O Si O O O O O O Si Si Si O Si O Si O Si O O Si O Si Si O O O O O O O Hf O O O Hf O O O Hf O O O O Hf Hf Hf O Hf Hf Hf O Hf Hf O Hf O Hf Hf O O O Hf Hf O O O O O Hf O O O Hf O O O Hf Hf O Hf O Hf Hf O O O O O O O O O Hf O O O O O O O O O O O O O Ta O O Ta Ta Ta O Ta O O O Lu Ta O O O O O O Lu", "tags": "00101011101100111000011000001111010101111000110011001100011111110000110021212221121112122211212111211121221221111212221222212111111222112222121211111111111111111111111111", "positions_angstrom": [[1.993, 1.491, 8.993], [4.124, 2.274, 7.596], [1.141, 8.804, 13.943], [9.264, 4.665, 6.071], [8.68, 8.892, 10.12], [5.684, 2.677, 5.564], [4.784, 9.96, 9.639], [3.9, 4.257, 11.154], [8.098, 0.885, 10.38], [8.797, 4.752, 7.626], [9.036, 0.034, 12.7], [0.88, 5.859, 10.0], [2.145, 7.383, 8.056], [10.11, 0.345, 8.748], [6.457, 5.471, 10.425], [2.74, 6.736, 14.485], [3.511, 3.636, 9.741], [0.971, 0.713, 7.985], [4.201, 2.12, 5.99], [4.209, 0.537, 5.628], [8.827, 8.846, 6.081], [4.805, 3.115, 11.881], [8.705, 10.313, 9.323], [0.707, 1.694, 6.702], [6.186, 9.282, 6.06], [2.077, 8.446, 6.823], [9.853, 7.606, 6.391], [4.667, 9.713, 6.449], [4.988, 1.51, 11.846], [2.639, 7.718, 12.025], [7.606, 4.925, 11.446], [6.508, 4.494, 9.145], [0.854, 7.152, 9.02], [8.822, 3.843, 11.35], [7.365, 2.613, 7.695], [4.953, 5.498, 11.035], [4.688, 10.034, 8.037], [3.499, 9.106, 10.038], [0.668, 6.377, 12.765], [0.976, 8.424, 10.093], [4.053, 1.016, 13.06], [10.065, 7.369, 8.017], [2.804, 2.816, 5.417], [7.881, 3.848, 8.613], [4.731, 0.934, 10.362], [8.064, 1.078, 11.984], [1.689, 9.894, 7.428], [1.978, 3.761, 7.694], [10.312, 4.266, 11.749], [6.897, 6.897, 9.837], [3.549, 8.567, 6.148], [7.71, 10.076, 8.084], [2.238, 8.912, 10.996], [1.0, 5.335, 11.556], [2.926, 2.761, 8.563], [8.186, 3.61, 5.398], [1.425, 3.113, 6.309], [6.085, 9.279, 10.312], [7.735, 7.329, 13.661], [9.165, 1.828, 17.826], [7.285, 8.246, 10.618], [8.455, 2.617, 12.34], [6.461, 0.984, 12.454], [1.775, 7.4, 13.375], [9.304, 6.249, 5.655], [7.235, 2.443, 6.073], [7.643, 9.903, 6.474], [7.726, 0.898, 5.782], [8.855, 3.39, 9.803], [2.489, 4.702, 11.827], [0.268, 4.088, 5.738], [0.856, 7.983, 5.84], [8.226, 4.845, 24.549], [7.614, 8.631, 17.38], [1.682, 3.092, 24.173], [3.488, 0.844, 15.482], [8.224, 1.345, 24.545], [0.211, 10.093, 22.788], [9.597, 8.342, 23.074], [4.342, 1.314, 20.956], [8.251, 0.42, 15.108], [0.209, 3.094, 22.786], [9.803, 6.546, 20.279], [9.498, 8.381, 20.99], [7.764, 6.251, 19.888], [2.934, 10.1, 22.59], [4.171, 8.155, 20.945], [1.683, 10.093, 24.175], [1.683, 6.591, 24.169], [6.934, 6.592, 24.177], [1.087, 5.736, 20.447], [0.402, 1.193, 19.122], [4.349, 8.345, 23.072], [8.308, 10.007, 20.462], [2.977, 8.345, 24.541], [5.848, 9.256, 18.271], [2.794, 6.55, 20.356], [6.687, 8.786, 20.433], [6.93, 3.092, 24.174], [7.044, 5.186, 16.351], [4.867, 3.033, 20.133], [10.36, 3.5, 17.236], [0.534, 1.344, 24.601], [3.04, 5.792, 18.508], [2.977, 4.842, 24.54], [9.597, 1.343, 23.074], [3.187, 1.178, 17.428], [5.786, 8.346, 24.602], [5.459, 3.092, 22.784], [0.169, 3.179, 19.35], [1.218, 4.766, 16.44], [4.182, 10.334, 18.754], [0.618, 8.685, 17.96], [2.936, 6.594, 22.586], [10.095, 9.642, 16.363], [5.462, 6.594, 22.787], [4.344, 1.342, 23.074], [0.536, 4.846, 24.599], [1.858, 7.665, 16.794], [8.185, 10.093, 22.59], [6.932, 10.093, 24.174], [9.595, 4.843, 23.074], [8.227, 8.343, 24.547], [2.985, 10.03, 20.376], [0.536, 8.34, 24.6], [6.072, 6.925, 20.561], [8.26, 0.11, 17.178], [5.674, 7.165, 18.654], [6.312, 7.572, 14.444], [9.211, 1.443, 20.683], [6.818, 3.142, 19.868], [8.184, 6.593, 22.591], [0.211, 6.592, 22.78], [5.785, 4.843, 24.598], [4.706, 8.603, 16.596], [4.516, 5.076, 20.821], [4.348, 4.843, 23.07], [5.783, 1.342, 24.6], [2.93, 3.088, 22.587], [2.976, 1.344, 24.55], [6.193, 0.309, 16.732], [8.181, 3.096, 22.59], [7.183, 0.236, 18.99], [5.463, 10.094, 22.781], [9.887, 7.104, 18.365], [8.932, 8.212, 14.265], [9.286, 4.677, 21.021], [3.811, 9.088, 14.094], [4.106, 2.671, 18.382], [4.364, 5.925, 16.036], [4.558, 7.616, 15.111], [6.37, 2.916, 14.682], [1.578, 0.845, 20.628], [2.592, 5.967, 16.745], [2.51, 10.481, 13.806], [8.726, 3.308, 19.899], [8.043, 5.746, 13.822], [7.646, 4.235, 14.961], [2.051, 10.246, 11.92], [1.787, 10.354, 18.224], [9.711, 9.974, 18.911], [5.752, 0.942, 14.824], [9.769, 9.955, 14.451], [7.412, 7.837, 12.165], [1.392, 2.123, 17.409], [1.844, 8.305, 19.756], [8.849, 4.452, 18.323], [0.836, 0.694, 14.34], [9.238, 3.509, 15.539], [7.722, 6.547, 17.798]]}, "structure_after_r2SCAN": {"cell_angstrom": [10.5, 10.5, 30.0], "elements": "O O O Si O O Si Si O O O O O O Si O O Si Si O O O Si O O Si Si Si Si O O O Si Si O O O O O O O O O Si O Si O O O O O O Si Si Si O Si O Si O Si O O Si O Si Si O O O O O O O Hf O O O Hf O O O Hf O O O O Hf Hf Hf O Hf Hf Hf O Hf Hf O Hf O Hf Hf O O O Hf Hf O O O O O Hf O O O Hf O O O Hf Hf O Hf O Hf Hf O O O O O O O O O Hf O O O O O O O O O O O O O Ta O O Ta Ta Ta O Ta O O O Lu Ta O O O O O O Lu", "tags": "00101011101100111000011000001111010101111000110011001100011111110000110021212221121112122211212111211121221221111212221222212111111222112222121211111111111111111111111111", "positions_angstrom": [[1.993, 1.491, 8.993], [4.124, 2.274, 7.596], [0.836, 8.785, 13.927], [9.264, 4.665, 6.071], [8.606, 8.916, 10.173], [5.684, 2.677, 5.564], [4.69, 10.006, 9.649], [3.888, 4.267, 11.16], [8.06, 0.899, 10.388], [8.797, 4.752, 7.626], [8.864, 0.07, 12.765], [0.856, 5.844, 9.971], [2.145, 7.383, 8.056], [10.11, 0.345, 8.748], [6.488, 5.51, 10.404], [2.458, 6.732, 14.537], [3.52, 3.647, 9.735], [0.971, 0.713, 7.985], [4.201, 2.12, 5.99], [4.209, 0.537, 5.628], [8.827, 8.846, 6.081], [4.65, 3.089, 11.971], [8.687, 10.325, 9.342], [0.707, 1.694, 6.702], [6.186, 9.282, 6.06], [2.077, 8.446, 6.823], [9.853, 7.606, 6.391], [4.667, 9.713, 6.449], [4.841, 1.486, 11.912], [2.521, 7.789, 12.101], [7.735, 5.046, 11.353], [6.518, 4.509, 9.142], [0.854, 7.152, 9.02], [8.832, 3.842, 11.323], [7.365, 2.613, 7.695], [5.006, 5.453, 11.069], [4.688, 10.034, 8.037], [3.4, 9.176, 10.087], [0.541, 6.365, 12.69], [0.928, 8.421, 10.093], [3.929, 0.918, 13.12], [10.065, 7.369, 8.017], [2.804, 2.816, 5.417], [7.881, 3.848, 8.613], [4.611, 0.968, 10.396], [7.938, 1.116, 11.99], [1.689, 9.894, 7.428], [1.978, 3.761, 7.694], [10.352, 4.167, 11.711], [6.83, 6.95, 9.784], [3.549, 8.567, 6.148], [7.71, 10.076, 8.084], [2.134, 8.969, 11.048], [0.97, 5.316, 11.525], [2.926, 2.761, 8.563], [8.186, 3.61, 5.398], [1.425, 3.113, 6.309], [6.007, 9.343, 10.289], [7.35, 7.347, 13.67], [9.033, 1.674, 17.574], [7.174, 8.288, 10.61], [8.326, 2.666, 12.311], [6.341, 1.013, 12.459], [1.566, 7.42, 13.382], [9.304, 6.249, 5.655], [7.235, 2.443, 6.073], [7.643, 9.903, 6.474], [7.726, 0.898, 5.782], [8.855, 3.357, 9.784], [2.486, 4.769, 11.805], [0.268, 4.088, 5.738], [0.856, 7.983, 5.84], [7.783, 4.937, 24.753], [7.221, 8.573, 17.565], [1.239, 3.185, 24.377], [3.16, 0.938, 15.547], [7.781, 1.438, 24.749], [-0.233, 10.186, 22.992], [9.154, 8.435, 23.278], [3.931, 1.368, 21.147], [7.88, 0.268, 15.138], [-0.235, 3.187, 22.99], [9.428, 6.648, 20.484], [9.106, 8.48, 21.188], [7.384, 6.314, 20.125], [2.49, 10.192, 22.794], [3.777, 8.244, 21.156], [1.24, 10.186, 24.379], [1.24, 6.684, 24.373], [6.49, 6.685, 24.381], [0.72, 5.857, 20.662], [0.027, 1.182, 19.123], [3.906, 8.437, 23.276], [7.924, 10.078, 20.605], [2.534, 8.438, 24.745], [5.468, 9.295, 18.414], [2.423, 6.638, 20.49], [6.281, 8.883, 20.598], [6.486, 3.185, 24.378], [6.624, 5.278, 16.448], [4.426, 3.112, 20.322], [9.923, 3.525, 17.389], [0.091, 1.436, 24.805], [2.6, 5.797, 18.662], [2.534, 4.935, 24.744], [9.153, 1.436, 23.278], [2.81, 1.239, 17.511], [5.342, 8.439, 24.806], [5.016, 3.184, 22.988], [-0.376, 3.133, 19.481], [0.811, 4.788, 16.57], [3.75, 10.356, 18.87], [0.28, 8.672, 18.054], [2.492, 6.687, 22.79], [9.687, 9.465, 16.41], [5.018, 6.687, 22.991], [3.901, 1.435, 23.278], [0.093, 4.938, 24.803], [1.493, 7.638, 16.867], [7.741, 10.186, 22.794], [6.489, 10.186, 24.378], [9.152, 4.936, 23.278], [7.784, 8.436, 24.751], [2.719, 10.106, 20.607], [0.093, 8.433, 24.804], [5.693, 7.01, 20.791], [7.926, 0.009, 17.228], [5.261, 7.192, 18.893], [5.951, 7.689, 14.465], [8.747, 1.498, 20.867], [6.377, 3.195, 20.135], [7.74, 6.686, 22.795], [-0.232, 6.685, 22.984], [5.342, 4.936, 24.802], [4.368, 8.538, 16.76], [4.093, 5.168, 21.012], [3.905, 4.935, 23.274], [5.34, 1.435, 24.804], [2.487, 3.181, 22.79], [2.532, 1.437, 24.753], [5.851, 0.239, 16.824], [7.738, 3.189, 22.794], [6.868, 0.267, 19.056], [5.02, 10.187, 22.985], [9.51, 7.099, 18.558], [8.629, 8.137, 14.237], [8.942, 4.777, 21.23], [3.439, 9.106, 14.32], [3.786, 2.674, 18.565], [3.994, 5.894, 16.16], [4.229, 7.588, 15.25], [6.087, 2.882, 14.82], [1.208, 0.794, 20.611], [2.214, 5.94, 16.879], [2.247, 10.504, 13.902], [8.285, 3.383, 20.212], [7.505, 5.739, 13.812], [7.246, 4.312, 15.075], [1.861, 10.283, 11.979], [1.299, 10.416, 18.0], [9.344, 9.961, 19.032], [5.53, 0.89, 14.891], [9.478, 9.869, 14.511], [7.118, 7.853, 12.156], [1.138, 2.338, 17.666], [1.538, 8.409, 19.807], [8.32, 4.363, 18.507], [0.546, 0.62, 14.497], [8.874, 3.711, 15.643], [7.306, 6.506, 18.017]]}, "run_times": ["melt and quench of 2 cells with the learned potential PET-MAD, 64 runs (170 atoms): 3,289 to 6,056 s each on 4 vCPUs (AMD EPYC, Intel Xeon).", "r²SCAN relaxation, 127 runs (170 atoms): 133 to 1,243 s each on 16 vCPUs (AMD EPYC, Intel Xeon).", "HSE06 single point, 4 runs (170 atoms): 658 to 1,104 s each on 16 vCPUs (AMD EPYC, Intel Xeon)."]}